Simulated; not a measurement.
{"formula": "Fe4RuIr3", "space_group": "I4/mmm", "property": "Bader charges", "method": {"name": "r²SCAN, with Bader's analysis of the density", "program": "our DFT code", "known_error": "In our tests on over 100 crystals, our DFT code's and VASP's mean charges of an element differed by 0.01 e in the median, and by about 0.3 e at most, in perchlorates, where our DFT code's match a calculation with all the electrons."}, "notes": ["Sites are numbered by element in the order of the structure's list, and are given only where an element's atoms differ by 0.05 e or more.", "A Bader charge is not an oxidation state: in a salt it's usually smaller, and in an alloy it also counts how the atoms share the space.", "Our own script averages the atoms' charges, and gives any maximum of the density on a bond between two like atoms of a non-metal or metalloid to those atoms.", "Electrons between the atoms, as in an electride, count as an atom's unless the density has a maximum there.", "The values leave out spin–orbit coupling.", "The remaining notes are on the crystal's structure and ground state.", "r²SCAN puts the magnetic metals Cr, Fe and Co too low in energy beside many of their compounds, so one that has been made can seem unstable, most of all where that element is among its competing phases.", "r²SCAN can give a metal moments that are too large, or that the real one lacks, and can choose the wrong order."], "caution": "The crystal's structure or ground state is in some doubt; see the notes after the results.", "structure": {"cell": {"a": 4.215, "c": 11.933}, "sites": [["Fe", "8g", 0, 0.5, 0.1236], ["Ru", "2a", 0, 0, 0], ["Ir", "2b", 0, 0, 0.5], ["Ir", "4e", 0, 0, 0.25]], "relaxed_in": "r²SCAN", "starting_structure": "a calculated one from the Alexandria database"}, "values": {"mean_charges_e": {"Fe": 0.78, "Ru": -0.38, "Ir": -0.91}, "charges_of_unlike_sites_e": {"Ir1": -1.0, "Ir2": -0.86}, "mean_basin_volumes_Å3": {"Fe": 9.3, "Ru": 15.4, "Ir": 17.8}}, "ground_state": {"method": "r²SCAN", "program": "our DFT code", "energy_above_hull_meV_per_atom": 7, "magnetic_order": "antiferromagnetic"}, "notes_on_the_results": {"notes": ["The remaining notes are on the crystal's structure and ground state.", "The crystal's relaxation moved far from the starting structure."]}, "run_times": {"this_property": ["Our DFT code, r²SCAN single point with Bader charges (16 atoms, 432 k-points, spin-polarised): 31 s on 16 vCPUs (Intel Xeon)."]}}